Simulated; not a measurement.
{"formula": "NaP5", "space_group": "Pnma", "property": "effective masses", "method": {"name": "r²SCAN without spin–orbit coupling or phonons, as the bare bands' conductivity masses, averaged over each edge's carriers at 300 K", "program": "The DFT code and BoltzTraP2 26.3.1", "known_error": "In our tests against HSE06 with spin–orbit coupling, r²SCAN's mean masses were 8% off for the electrons of 12 semiconductors and 13% off for the holes of nine, which were mostly too light."}, "notes": ["A carrier's mass is the harmonic mean over directions.", "The distance to the next band is the least at one k-point, among the states within 0.1 eV of the edge.", "Coordinates of k are in the reciprocal axes of the conventional cell.", "The remaining notes are on the crystal's structure and ground state.", "The measured crystal that matches it was made under high pressure, and may be only metastable at normal pressure.", "The gap in r²SCAN is typically 20 to 30% too narrow, by our tests."], "structure": {"cell": {"a": 10.988, "b": 6.54, "c": 7.042}, "sites": [["Na", "4c", 0.0745, 0.25, 0.0948], ["P", "4c", 0.1898, 0.25, 0.479], ["P", "4c", 0.3136, 0.25, 0.9336], ["P", "4c", 0.36, 0.25, 0.6329], ["P", "8d", 0.0827, 0.513, 0.5919]], "relaxed_in": "r²SCAN", "starting_structure": "a measured one from the Crystallography Open Database"}, "values": {"electron_mass_mₑ": 0.62, "electron_masses_by_direction_mₑ": {"along b": 0.45, "along c": 0.71, "along a": 0.82}, "electron_density_of_states_mass_mₑ": 1.4, "effective_density_of_conduction_states_at_300_K_per_cm3": 4.1e+19, "conduction_bottom_at": "near k = (0.19, 0, 0.42)", "distance_to_the_next_conduction_band_eV": 0.0, "hole_mass_mₑ": 0.65, "hole_masses_by_direction_mₑ": {"along a": 0.55, "along b": 0.66, "along c": 0.79}, "hole_density_of_states_mass_mₑ": 1.9, "effective_density_of_valence_states_at_300_K_per_cm3": 6.5e+19, "valence_top_at": "near k = (0.25, 0, 0.33)", "distance_to_the_next_valence_band_eV": 0.0}, "ground_state": {"method": "r²SCAN", "program": "dft", "energy_above_hull_meV_per_atom": 10, "magnetic_order": "none"}, "run_times": {"this_property": ["r²SCAN single point with band energies, 6 runs (24 atoms, 24 k-points): from 12 s (bands at 30 k-points) to 28 s (bands at 255 k-points) on 16 vCPUs (AMD EPYC), summing to 2.4 min.", "r²SCAN single point with band energies (24 atoms, 24 k-points, bands at 2 k-points): 10 s on 4 vCPUs (AMD EPYC).", "BoltzTraP2, band interpolation and Boltzmann transport (24 atoms, 8 bands, 652 irreducible k-points): 10 s on 4 vCPUs (AMD EPYC).", "Together these used 39 vCPU-minutes."]}}